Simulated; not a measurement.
{"reaction": "GaMe2(OiPr) + H2O → GaMe2(OH) + iPrOH", "what": "Exchange of OiPr in isopropoxodimethylgallium with H2O, in the gas", "ligands": {"Me": "methyl", "OiPr": "isopropoxo", "OH": "hydroxo"}, "about": "Each species is calculated as one uncharged molecule in vacuum, in its lowest form found, whatever its form in a real solid, liquid or vapour. Molecules are chosen to fill series, and some have never been made.", "series": ["Exchange of OiPr in MMe2(OiPr) with H2O, in the gas", "Exchange of X in GaMe2X with H2O, in the gas", "Exchange of OiPr in GaMe2(OiPr) with a co-reactant, in the gas"], "method": {"program": "The DFT code, in Gaussian basis sets, with all electrons and scalar relativity (X2C).", "structures": "Shapes, conformers and spins were searched with the learned potential OrbMol-v2. The lowest few of each spin were then relaxed in PBE0-D3(BJ), which also gave the harmonic vibrations. That used x2c-TZVPPall on C and H, and the energies' basis on other atoms.", "energies": "Single points on those structures, each with a search for lower electronic states, in x2c-TZVPPall (quadruple zeta from K on) with added diffuse functions, and with no counterpoise correction. Open shells are unrestricted, and so is a singlet where that lowers it. Each species has the spin that is lowest in ωB97M-V, which is the main method. ωB97M(2) is a double hybrid.", "CCSD(T)": "On restricted Hartree–Fock orbitals, in x2c-TZVPPall, plus MP2's change on going to x2c-QZVPPall with added diffuse functions. Hf to Hg instead have cc-pwCVTZ-PP and cc-pwCVQZ-PP, with core potentials. The valence is correlated, with any shells just under it, and the rest is frozen. It isn't extrapolated to a complete basis.", "thermal_terms": "An ideal gas at 1 bar, of rigid rotors with PBE0-D3(BJ)'s unscaled harmonic vibrations. The entropy of modes under about 100 cm⁻¹ is damped by Grimme's formula. Only one conformer counts, so entropies and free energies of floppy molecules are rough. All the methods share these terms, and the spin–orbit shift.", "charges_and_bond_orders": "Intrinsic charges and spin populations come from the DFT code's own form of intrinsic atomic orbitals, and bond orders are Wiberg–Mayer indices in similar orbitals.", "spin_orbit_coupling": "Only degenerate radicals' first-order lowering is counted, from their PBE0 orbitals, or for a free atom from the DFT code's built-in PBE atom."}, "check_against_measurements": "This reaction counts as unchecked, as the check had too few cases like it. On 30 measured exchange enthalpies (nearly all the mean, per ligand, of replacing all of a centre's halides, methyls or hydrides with HF or water), ωB97M-V is off by a mean of 5 kJ/mol (11%), and passes the marks that were set beforehand.", "check_of_the_search": "Of 139 random reactions that were searched again, with 2.5 times the effort and other random starts, 0 of 263 species and 2 of 32 saddles came out over 4 kJ/mol lower. The largest fall in a barrier was 41 kJ/mol (13%). The reaction enthalpies moved by a mean of 0.1 kJ/mol (0.04%). That leaves out 1 whose repeat hadn't ended.", "products_less_reactants": {"enthalpy_at_298_K_kJ_per_mol": {"ωB97M-V": 2.2, "PBE0-D3(BJ)": 1.9, "r²SCAN-D4": 1.9, "ωB97M(2)": 3.3, "CCSD(T)": 5.3}, "agreement": "The 5 values leave its sign open, as at least one is within 4 kJ/mol of zero. They span 3 kJ/mol.", "its_parts_kJ_per_mol": {"ωB97M-V electronic energy": 0.5, "spin–orbit shift": 0.0, "PBE0-D3(BJ) zero-point energy": 5.7, "heating to 298 K": -4.0}, "PBE0-D3(BJ)_entropy_at_298_K_J_per_mol_K": 28, "ωB97M-V_Gibbs_energy_at_1_bar_kJ_per_mol": {"298 K": -6, "500 K": -14, "700 K": -22}, "D3(BJ)_dispersion's_part_of_PBE0's_value_kJ_per_mol": 5.9}, "barrier": {"path": "One step, in the reactant's spin, in which one molecule of the co-reactant binds to the centre, and passes a hydrogen to the leaving ligand's donor atom. No other mechanism was searched, and one may be faster. Any complex of the two reactants isn't calculated here. Where a Lewis acid meets a base such as NH3 or H2O, the barrier from their complex can be higher by 100 kJ/mol or more.", "search": "It's the lowest found in 24 tries with the learned potential OrbMol-v2, refined in PBE0-D3(BJ). Only the potential's own saddle, which lies close by, was followed downhill to both sides.", "check_against_measurements": "This kind of step is unchecked, as the check had no such case. A check on 9 measured activation energies (of β-hydride elimination from alkyls of B, Al and Ga, and of the decay of SiH4, Si2H6 and GeH4) missed its marks, as only 5 gave a saddle in PBE0. With ωB97M-V added for such saddles, 9 of the same cases give one, and ωB97M-V is off by a mean of 10 kJ/mol (6.3%), and most on Si2H6, whose saddle lies under its products. Its changes between like molecules are 83% off, and too few are clear for a verdict.", "notes": ["The saddle lies below the separate reactants, which first bind to each other.", "In enthalpy the saddle lies below the separate products, so parting those takes more than this barrier."], "from_the_separate_reactants_to_the_saddle_without_tunnelling": {"enthalpy_at_298_K_kJ_per_mol": {"ωB97M-V": -38.0, "PBE0-D3(BJ)": -43.1, "r²SCAN-D4": -50.2, "ωB97M(2)": -36.3, "CCSD(T)": -36.3}, "agreement": "The 5 values agree on its sign. They span 14 kJ/mol, or 37% of ωB97M-V's.", "its_parts_kJ_per_mol": {"ωB97M-V electronic energy": -33.3, "spin–orbit shift": 0.0, "PBE0-D3(BJ) zero-point energy": 1.3, "heating to 298 K": -6.1}, "PBE0-D3(BJ)_entropy_at_298_K_J_per_mol_K": -164, "ωB97M-V_Gibbs_energy_at_1_bar_kJ_per_mol": {"298 K": 11, "500 K": 44, "700 K": 76}, "D3(BJ)_dispersion's_part_of_PBE0's_value_kJ_per_mol": -8.2}, "saddle_in_PBE0-D3(BJ)": {"imaginary_wavenumber_cm⁻¹": 867, "breaking": [{"bond": "O–H", "length_Å": 1.195, "order": 0.43}, {"bond": "Ga–O", "length_Å": 1.981, "order": 0.47}], "forming": [{"bond": "O–H", "length_Å": 1.234, "order": 0.39}, {"bond": "Ga–O", "length_Å": 2.015, "order": 0.45}], "moving_hydrogen's_intrinsic_charge_e": 0.38, "centre's_intrinsic_charge_e": 1.02, "atoms_Å": "Ga 0.000 0.000 0.000; C -0.489 -1.680 0.859; H -1.452 -2.030 0.482; H -0.580 -1.561 1.941; H 0.254 -2.452 0.657; C -0.920 1.715 -0.115; H -1.167 2.087 0.881; H -0.287 2.456 -0.605; H -1.852 1.626 -0.677; C 4.258 -0.220 0.404; C 2.846 -0.441 0.906; C 2.688 -0.042 2.358; O 1.951 0.321 0.113; H 4.345 -0.510 -0.645; H 4.526 0.835 0.492; H 4.972 -0.811 0.981; H 2.601 -1.509 0.807; H 3.363 -0.615 2.995; H 2.911 1.020 2.480; H 1.667 -0.221 2.701; O 0.856 -0.425 -1.774; H 1.724 -0.063 -1.038; H 0.708 0.202 -2.484"}}, "rates": {"method": "Transition-state theory for this one path, with no tunnelling or recrossing, for a free precursor molecule in 100 Pa of the co-reactant. It's capped where the step or its reverse would outrun the collisions of hard spheres 5 Å across. Where the two bind by over about 90 kJ/mol, most of the precursor can be held as their complex, and reacts more slowly than this. It's the forward rate alone, in the high-pressure limit, so a small molecule at a reactor's pressure can be far slower, and a surface far faster. The rates aren't checked against measurements, and an error of 10 kJ/mol changes one 8-fold at 300 °C. The methods share their entropies, whose error can be tenfold too, and isn't in the spread.", "200 °C": {"log10_of_the_rate_per_s": {"ωB97M-V": 5.7, "PBE0-D3(BJ)": 6.2, "r²SCAN-D4": 7.0, "ωB97M(2)": 5.5, "CCSD(T)": 5.5}, "spread_across_methods_in_powers_of_ten": 1.5, "at the cap that the reactants' meeting sets": ["r²SCAN-D4"], "in_ωB97M-V": {"set_by": "the saddle", "ΔH_kJ_per_mol": -38, "log10_of_the_prefactor_of_exp(−ΔH/RT)_per_s": 1.4}}, "300 °C": {"log10_of_the_rate_per_s": {"ωB97M-V": 5.0, "PBE0-D3(BJ)": 5.5, "r²SCAN-D4": 6.1, "ωB97M(2)": 4.9, "CCSD(T)": 4.9}, "spread_across_methods_in_powers_of_ten": 1.3, "in_ωB97M-V": {"set_by": "the saddle", "ΔH_kJ_per_mol": -38, "log10_of_the_prefactor_of_exp(−ΔH/RT)_per_s": 1.6}}, "400 °C": {"log10_of_the_rate_per_s": {"ωB97M-V": 4.6, "PBE0-D3(BJ)": 5.0, "r²SCAN-D4": 5.5, "ωB97M(2)": 4.4, "CCSD(T)": 4.4}, "spread_across_methods_in_powers_of_ten": 1.1, "in_ωB97M-V": {"set_by": "the saddle", "ΔH_kJ_per_mol": -37, "log10_of_the_prefactor_of_exp(−ΔH/RT)_per_s": 1.7}}}, "species": [{"species": "GaMe2(OiPr)", "name": "isopropoxodimethylgallium", "formula": "C5H13GaO", "spin": "singlet", "starts_relaxed": {"by the learned potential": 32, "by DFT, until clearly higher": 2}, "in_PBE0-D3(BJ)": {"bonds_to_the_centre": [{"ligand": "Me", "count": 2, "distances_Å": {"Ga–C": 1.953}, "bond_order": 0.87, "relaxed_force_constant_N_per_m": 234, "ligand's_intrinsic_charge_e": -0.3}, {"ligand": "OiPr", "count": 1, "distances_Å": {"Ga–O": 1.792}, "bond_order": 0.85, "relaxed_force_constant_N_per_m": 340, "ligand's_intrinsic_charge_e": -0.44}], "angles_degrees": {"C–Ga–C": [130], "C–Ga–O": [112, 118]}, "centre's_charge_e": {"intrinsic": 1.03, "Bader": 1.47}, "dipole_moment_D": 1.54, "highest_filled_level_eV": -7.43, "orbital_gap_eV": 7.0, "zero_point_energy_kJ_per_mol": 444.9, "entropy_at_298_K_J_per_mol_K": 447, "strongest_harmonic_infrared_bands_[cm⁻¹,km/mol]": [[657, 54], [778, 82], [1022, 101], [1166, 114], [3129, 92]], "atoms_Å": "Ga 0.000 0.000 0.000; C -0.622 -1.696 0.742; H -1.449 -2.101 0.159; H -0.984 -1.539 1.762; H 0.180 -2.434 0.781; C -0.998 1.466 -0.796; H -1.690 1.895 -0.069; H -0.316 2.246 -1.135; H -1.590 1.118 -1.644; C 4.060 -0.262 -0.044; C 2.712 -0.562 0.582; C 2.753 -0.419 2.093; O 1.763 0.319 0.026; H 4.007 -0.366 -1.129; H 4.356 0.764 0.185; H 4.830 -0.940 0.333; H 2.449 -1.605 0.344; H 3.500 -1.082 2.535; H 2.998 0.610 2.362; H 1.782 -0.666 2.531"}}, {"species": "H2O", "name": "water", "formula": "H2O", "smiles": "O", "spin": "singlet"}, {"species": "GaMe2(OH)", "name": "hydroxodimethylgallium", "formula": "C2H7GaO", "spin": "singlet", "starts_relaxed": {"by the learned potential": 24, "by DFT, until clearly higher": 1}, "in_PBE0-D3(BJ)": {"bonds_to_the_centre": [{"ligand": "Me", "count": 1, "distances_Å": {"Ga–C": 1.944}, "bond_order": 0.88, "relaxed_force_constant_N_per_m": 244, "ligand's_intrinsic_charge_e": -0.29}, {"ligand": "Me", "count": 1, "distances_Å": {"Ga–C": 1.954}, "bond_order": 0.86, "relaxed_force_constant_N_per_m": 234, "ligand's_intrinsic_charge_e": -0.31}, {"ligand": "OH", "count": 1, "distances_Å": {"Ga–O": 1.796}, "bond_order": 0.87, "relaxed_force_constant_N_per_m": 343, "ligand's_intrinsic_charge_e": -0.46}], "angles_degrees": {"C–Ga–C": [131], "C–Ga–O": [112, 117]}, "centre's_charge_e": {"intrinsic": 1.06, "Bader": 1.47}, "dipole_moment_D": 1.89, "highest_filled_level_eV": -7.75, "orbital_gap_eV": 7.25, "zero_point_energy_kJ_per_mol": 223.3, "entropy_at_298_K_J_per_mol_K": 359, "strongest_harmonic_infrared_bands_[cm⁻¹,km/mol]": [[403, 86], [609, 46], [668, 102], [777, 53], [831, 102]], "atoms_Å": "Ga 0.000 0.000 0.000; C 0.017 -1.740 0.866; H 1.021 -2.158 0.943; H -0.617 -2.433 0.313; H -0.399 -1.650 1.872; C 1.455 1.198 -0.515; H 1.291 2.194 -0.100; H 1.487 1.298 -1.603; H 2.424 0.834 -0.175; O -1.669 0.552 -0.367; H -1.722 1.410 -0.788"}}, {"species": "iPrOH", "name": "isopropanol", "formula": "C3H8O", "smiles": "CC(C)O", "spin": "singlet"}], "run_times": ["search over shapes, conformers and spins, with the learned potential OrbMol-v2, 4 runs (3 to 20 atoms): 13 to 175 s each on 4 vCPUs (AMD EPYC).", "PBE0-D3(BJ) relaxations and vibrations, in the DFT code (20 atoms): 191 s on 8 vCPUs (AMD EPYC).", "single points in four functionals, with PBE0's charges and bond orders, in the DFT code, 2 runs (20 to 23 atoms): 103 to 127 s each on 8 vCPUs (AMD EPYC).", "PBE0-D3(BJ) relaxations and vibrations, in the DFT code, 3 runs (3 to 12 atoms): 7 to 40 s each on 4 vCPUs (AMD EPYC).", "single points in four functionals, with PBE0's charges and bond orders, in the DFT code, 3 runs (3 to 12 atoms): 13 to 62 s each on 4 vCPUs (AMD EPYC).", "CCSD(T) in a triple-zeta basis, and MP2 in a quadruple-zeta one, in the DFT code, 2 runs (11 to 20 atoms): 18 to 318 s each on 16 vCPUs (AMD EPYC).", "CCSD(T) in a triple-zeta basis, and MP2 in a quadruple-zeta one, in the DFT code (3 atoms): 3 s on 4 vCPUs (AMD EPYC).", "CCSD(T) in a triple-zeta basis, and MP2 in a quadruple-zeta one, in the DFT code (12 atoms): 17 s on 8 vCPUs (AMD EPYC).", "search for the saddle point, with the learned potential OrbMol-v2 (23 atoms): 620 s on 4 vCPUs (AMD EPYC).", "PBE0-D3(BJ) saddle search and vibrations, in the DFT code (23 atoms): 177 s on 8 vCPUs (AMD EPYC).", "CCSD(T) in a triple-zeta basis, and MP2 in a quadruple-zeta one, in the DFT code (23 atoms): 451 s on 32 vCPUs (AMD EPYC)."]}